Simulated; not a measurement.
{"formula": "ZnNiPdO4", "space_group": "Imma", "property": "band gap and magnetic moments under pressure", "method": {"name": "r²SCAN+U (U = 2.4 eV on Ni), from cells of slightly less and more volume with the shape and atoms relaxed, at 0 K", "program": "dft", "known_error": "In our tests of r²SCAN on nine mostly stiff crystals without moments, the gap's dE/d ln V was on average 1.0 eV from the measured one and its dE/dP 7 meV per GPa, though a soft crystal's error per GPa can be many times that, and those tests say nothing of a magnet's slopes."}, "notes": ["The remaining notes are on the crystal's structure and ground state.", "In our tests on oxides of divalent Mn or Ni, the gap in r²SCAN with a U was mostly too narrow, by up to 1.8 eV.", "r²SCAN+U can choose the wrong magnetic order, or give one to a crystal that really has none."], "caution": "Some of these results are doubtful; see the notes after them.", "values": {"gap_slope_with_pressure_meV_per_GPa": -3.0, "gap_slope_with_log_volume_eV": 0.53, "least_direct_gap_slope_with_log_volume_eV": 0.51, "log_moment_slope_with_log_volume": -0.04, "hydrostatic_bulk_modulus_GPa": 175}, "structure": {"cell": {"a": 5.866, "b": 6.037, "c": 8.52}, "sites": [["Zn", "4e", 0, 0.25, 0.6442], ["Ni", "4c", 0.25, 0.25, 0.25], ["Pd", "4a", 0, 0, 0], ["O", "8h", 0, 0.0194, 0.2348], ["O", "8i", 0.2287, 0.25, 0.0036]], "relaxed_in": "r²SCAN+U (U = 2.4 eV on Ni)", "starting_structure": "a calculated one from the Alexandria database"}, "ground_state": {"method": "r²SCAN+U", "program": "dft", "energy_above_hull_meV_per_atom": 0, "band_gap_eV": 0.18, "magnetic_order": "antiferromagnetic"}, "notes_on_the_results": {"notes": ["With 1% less and more volume (steps of 0.01 in ln V), and the shape and atoms relaxed, in the same magnetic order, the pressure changes by +1.79 and −1.71 GPa, which is a bulk modulus of 175 GPa. Each 1% of volume changes a by 0.41%, b by 0.24% and c by 0.34%.", "The r²SCAN+U gap changes by −5 meV when squeezed and by +5 meV when stretched, so dE/d ln V is 0.53 eV and dE/dP is −3.0 meV per GPa.", "The gap stays direct, so the least direct gap has nearly the same slope.", "The integral of the spin density's size, which is 0.30 μB per atom, changes by +0.04% when squeezed and by −0.04% when stretched, so d ln m/d ln V is −0.04.", "A slope of under 1 eV in the volume is within the method's error, so even its sign is unsure."]}, "run_times": {"this_property": ["r²SCAN+U relaxation in a fixed cell, 6 runs (28 atoms, 144 k-points, spin-polarised): from 37 s (1 step) to 90 s (4 steps) on 16 vCPUs (AMD EPYC), summing to 5.8 min.", "r²SCAN+U single point with band energies, 3 runs (28 atoms, 144 k-points, bands at 107 k-points, spin-polarised): 50 to 53 s each on 16 vCPUs (AMD EPYC), summing to 2.5 min.", "Together these used 2.2 vCPU-hours."]}}